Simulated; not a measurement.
{"formula": "Mn3Ni", "space_group": "Pmmn", "property": "Bader charges", "method": {"name": "r²SCAN, with Bader's analysis of the density", "program": "our DFT code", "known_error": "In our tests on over 100 crystals, our DFT code's and VASP's mean charges of an element differed by 0.01 e in the median, and by about 0.3 e at most, in perchlorates, where our DFT code's match a calculation with all the electrons."}, "notes": ["A Bader charge is not an oxidation state: in a salt it's usually smaller, and in an alloy it also counts how the atoms share the space.", "Our own script averages the atoms' charges, and gives any maximum of the density on a bond between two like atoms of a non-metal or metalloid to those atoms.", "Electrons between the atoms, as in an electride, count as an atom's unless the density has a maximum there.", "The remaining notes are on the crystal's structure and ground state.", "r²SCAN can give a metal moments that are too large, or that the real one lacks, and can choose the wrong order.", "r²SCAN's large moments on Mn made several metals' volumes over 5% too large in our tests."], "caution": "The crystal's structure or ground state is in some doubt; see the notes after the results.", "values": {"mean_charges_e": {"Mn": 0.26, "Ni": -0.78}, "mean_basin_volumes_Å3": {"Mn": 12.6, "Ni": 14.5}}, "structure": {"origin_choice": 2, "cell": {"a": 3.551, "b": 7.387, "c": 3.987}, "sites": [["Mn", "2a", 0.25, 0.25, 0.2248], ["Mn", "4e", 0.25, 0.4956, 0.7369], ["Ni", "2b", 0.25, 0.75, 0.2614]], "relaxed_in": "r²SCAN", "starting_structure": "a calculated one from the Alexandria database"}, "ground_state": {"method": "r²SCAN", "program": "our DFT code", "energy_above_hull_meV_per_atom": 1, "magnetic_order": "antiferromagnetic"}, "notes_on_the_results": {"notes": ["The remaining notes are on the crystal's structure and ground state.", "The crystal's relaxation moved far from the starting structure."]}, "run_times": {"this_property": ["Our DFT code, r²SCAN single point with Bader charges (16 atoms, 384 k-points, spin-polarised): 38 s on 16 vCPUs (AMD EPYC)."]}}